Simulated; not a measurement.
{"formula": "C12H8CdN2O5", "space_group": "P-1", "property": "band gap", "method": {"name": "HSE06, without phonons or spin–orbit coupling, but for the values that name the coupling", "program": "dft", "known_error": "In our tests on 150 semiconductors to which it gave 1 to 4 eV, HSE06 missed the measured gap by 0.3 eV on average, and was up to about 1 eV too narrow in ionic ones."}, "notes": ["Coordinates of k are in the reciprocal axes of the conventional cell."], "structure": {"cell": {"a": 6.651, "b": 9.28, "c": 9.384, "alpha": 105.09, "beta": 92.57, "gamma": 101.57}, "sites": [["N", "2i", 0.2307, 0.2056, 0.345], ["N", "2i", 0.243, 0.9587, 0.1183], ["H", "2i", 0.1223, 0.3969, 0.7941], ["H", "2i", 0.2072, 0.2954, 0.566], ["H", "2i", 0.2253, 0.5614, 0.5443], ["H", "2i", 0.2391, 0.7284, 0.0412], ["H", "2i", 0.2412, 0.2062, 0.9119], ["H", "2i", 0.2578, 0.7301, 0.7794], ["H", "2i", 0.297, 0.3945, 0.0826], ["H", "2i", 0.3548, 0.3978, 0.808], ["Cd", "2i", 0.2415, 0.9687, 0.3723], ["C", "2i", 0.2238, 0.3224, 0.4612], ["C", "2i", 0.2351, 0.4691, 0.4485], ["C", "2i", 0.242, 0.833, 0.0096], ["C", "2i", 0.2446, 0.1004, 0.9396], ["C", "2i", 0.2464, 0.0917, 0.0854], ["C", "2i", 0.2517, 0.2283, 0.2104], ["C", "2i", 0.2514, 0.8342, 0.8626], ["C", "2i", 0.252, 0.9709, 0.8274], ["C", "2i", 0.2604, 0.981, 0.6714], ["C", "2i", 0.2638, 0.4951, 0.3107], ["C", "2i", 0.2748, 0.3739, 0.19], ["C", "2i", 0.2871, 0.6539, 0.2947], ["O", "2i", 0.1425, 0.0518, 0.6233], ["O", "2i", 0.1307, 0.7129, 0.3188], ["O", "2i", 0.2521, 0.4524, 0.8529], ["O", "2i", 0.384, 0.9162, 0.5933], ["O", "2i", 0.4545, 0.7182, 0.2624]], "relaxed_in": "r²SCAN+rVV10", "starting_structure": "a measured one from the Crystallography Open Database"}, "values": {"band_gap_eV": 3.51, "gap_type": "indirect", "valence_top_at": "zone-boundary point k = (0.5, 0, −0.5)", "conduction_bottom_at": "Γ", "least_direct_gap_eV": 3.64, "least_direct_gap_at": "Γ", "band_gap_with_spin_orbit_eV": 3.51}, "ground_state": {"method": "r²SCAN+rVV10", "program": "dft", "energy_above_hull_meV_per_atom": 183, "band_gap_eV": 2.81, "magnetic_order": "none"}, "notes_on_the_results": {"notes": ["Spin–orbit coupling doesn't change the gap in r²SCAN on this structure, and so is taken not to change HSE06's."]}, "run_times": {"this_property": ["HSE06 single point with band energies (56 atoms, 24 k-points, bands at 4 k-points): 46 s on 32 vCPUs (AMD EPYC).", "r²SCAN single point, 2 runs (56 atoms): 10 s (24 k-points) and 26 s (80 k-points) on 16 vCPUs (AMD EPYC).", "r²SCAN single point with band energies, 3 runs (56 atoms, 24 k-points): from 16 s (bands at 15 k-points) to 22 s (bands at 30 k-points) on 16 vCPUs (AMD EPYC), summing to 60 s.", "r²SCAN+SOC single point with band energies (56 atoms, 24 k-points, with a search for the band edges over many further k-points): 47 s on 16 vCPUs (AMD EPYC).", "Together these used 63 vCPU-minutes.", "Of these, the runs added for a study of the band edges with spin–orbit coupling (methods run: r²SCAN, r²SCAN+SOC) used 38 vCPU-minutes.", "A calculation may also rest on runs that weren't added for it."]}}